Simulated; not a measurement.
{"formula": "Fr2GaAlSe4", "space_group": "C2", "property": "refractive index and optical absorption", "method": {"name": "r²SCAN+rVV10 by independent particles, moved to HSE06's gap, without excitons, local fields, phonons or spin–orbit coupling", "program": "dft", "known_error": "In our tests on 54 crystals with direct gaps over 1.2 eV, it missed the refractive index measured below the gap by 3% on average, while Abbe numbers were about a quarter too high, and absorption near the edge was often only half the measured."}, "notes": ["The onsets share the error of HSE06's gap. In our tests on 150 semiconductors to which it gave 1 to 4 eV, HSE06 missed the measured gap by 0.3 eV on average, and was up to about 1 eV too narrow in ionic ones.", "The remaining notes are on the crystal's structure and ground state.", "Nearly all the compounds of Fr from which the hull is built are copies of like elements' compounds, so a missing competing phase is likelier than usual.", "The gap in r²SCAN+rVV10 is typically 20 to 30% too narrow, by our tests."], "structure": {"cell": {"a": 7.674, "b": 12.782, "c": 6.119, "beta": 113.32}, "sites": [["Fr", "2a", 0, 0, 0], ["Fr", "2b", 0, 0.2859, 0.5], ["Ga", "2a", 0, 0.641, 0], ["Al", "2b", 0, 0.6453, 0.5], ["Se", "4c", 0.1845, 0.5396, 0.3472], ["Se", "4c", 0.1838, 0.7471, 0.8427]], "relaxed_in": "r²SCAN+rVV10", "starting_structure": "a guess, made by putting other elements into another crystal's structure, with its cell estimated from like compounds, by learned potentials and a fit to DFT's volumes"}, "values": {"refractive_index_at_long_wavelengths": 2.09, "electronic_permittivity": 4.36, "refractive_index_at_589_nm": 2.17, "refractive_index_at_589_nm_by_polarisation": {"perpendicular to the bc plane": 2.13, "along b": 2.14, "along c": 2.24}, "birefringence_at_long_wavelengths": 0.106, "birefringence_at_589_nm": 0.117, "abbe_number": 18, "onset_of_direct_absorption_at_1_per_μm_eV": 3.81, "onset_above_band_gap_eV": 0.38, "onset_of_direct_absorption_at_10_per_μm_eV": 4.18, "direct_absorption_at_589_nm_per_μm": 0, "efficiency_of_an_ideal_solar_cell_0.5_μm_thick_by_direct_absorption_percent": 0.3}, "ground_state": {"method": "r²SCAN+rVV10", "program": "dft", "energy_above_hull_meV_per_atom": 2, "magnetic_order": "none"}, "notes_on_the_results": {"notes": ["Every transition is moved up by 0.51 eV, which makes the least direct gap 3.46 eV, as in HSE06. The band gap in HSE06 is 3.43 eV, and without phonons nothing is absorbed between the two.", "The transition across r²SCAN+rVV10's least direct gap, at Γ, is forbidden or nearly so: its Kane energy 2|p|²/m is under 0.01 eV. The first transition at that point whose mean Kane energy is 1 eV or more lies 0.34 eV higher.", "Direct absorption that is under 1 per μm, but can still matter in a thick piece, begins at the least direct gap of 3.46 eV.", "Some polarisation reaches 1 per μm at 3.80 eV, and at 3.98 eV all of them do, a spread of 0.19 eV. The first polarisation lies along a and the last nearly perpendicular to the ab plane, 84° apart.", "Up to 10 eV, the mean ε₂, smoothed by 0.1 eV, has peaks of 8.9 at 6.5 eV and 6.4 at 7.6 eV."]}, "run_times": {"this_property": ["HSE06 single point with band energies (8 atoms, 36 k-points, bands at 8 k-points): 32 s on 16 vCPUs (Intel Xeon).", "r²SCAN+rVV10 single point with independent-particle optics, 2 runs (8 atoms, 60 k-points): 76 s (1 k-point for the optics, 20 empty bands) and 11 min (48 empty bands, k·p interpolation between the k-points) on 4 vCPUs (Intel Xeon).", "Together these used 56 vCPU-minutes."]}}